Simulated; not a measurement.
{"formula": "Li3NdY2Se6", "space_group": "C2/m", "property": "effective masses", "method": {"name": "r²SCAN without spin–orbit coupling or phonons, as the bare bands' conductivity masses, averaged over each edge's carriers at 300 K", "program": "Our DFT code and BoltzTraP2 26.3.1", "known_error": "We have no test with 4f electrons in the core, and in our tests against HSE06 with spin–orbit coupling, r²SCAN's mean masses were 8% off for the electrons of 12 semiconductors and 13% off for the holes of nine, which were mostly too light."}, "notes": ["A carrier's mass is the harmonic mean over directions.", "The distance to the next band is the least at one k-point, among the states within 0.1 eV of the edge.", "Real 4f levels, which are left out, can lie within the gap, and then take the place of a band edge.", "Coordinates of k are in the reciprocal axes of the conventional cell.", "The remaining notes are on the crystal's structure and ground state.", "Nd is calculated as trivalent, with its 4f electrons held in the core, so their moment and levels are left out. Its PAW file is pslibrary's, regenerated with an added f projector that was set by agreement with VASP.", "The gap in r²SCAN is typically 20 to 30% too narrow, by our tests."], "structure": {"cell": {"a": 7.118, "b": 12.333, "c": 6.926, "beta": 109.99}, "sites": [["Li", "2a", 0, 0, 0], ["Li", "4g", 0, 0.3305, 0], ["Nd", "2d", 0, 0.5, 0.5], ["Y", "4h", 0, 0.1665, 0.5], ["Se", "4i", 0.2432, 0, 0.7547], ["Se", "8j", 0.245, 0.1708, 0.2469]], "relaxed_in": "r²SCAN", "starting_structure": "a calculated one from the Alexandria database"}, "values": {"electron_mass_mₑ": 0.46, "electron_masses_by_direction_mₑ": {"along b": 0.43, "along a": 0.43, "normal to the ab plane": 0.54}, "electron_density_of_states_mass_mₑ": 1.2, "effective_density_of_conduction_states_at_300_K_per_cm3": 3.2e+19, "conduction_bottom_at": "zone-boundary point k = (0, 1, 0)", "distance_to_the_next_conduction_band_eV": 0.42, "hole_mass_mₑ": 0.77, "hole_masses_by_direction_mₑ": {"normal to the ab plane": 0.35, "along b": 1.9, "along a": 2.0}, "hole_density_of_states_mass_mₑ": 1.9, "effective_density_of_valence_states_at_300_K_per_cm3": 6.4e+19, "valence_top_at": "Γ", "distance_to_the_next_valence_band_eV": 0.08}, "ground_state": {"method": "r²SCAN", "program": "our DFT code", "energy_above_hull_meV_per_atom": 2, "magnetic_order_without_4f_moments": "none"}, "run_times": {"this_property": ["Our DFT code, r²SCAN single point with band energies, 6 runs (12 atoms, 36 k-points): from 9 s (bands at 64 k-points) to 29 s (bands at 320 k-points) on 16 vCPUs (Intel Xeon), summing to 2.0 min.", "BoltzTraP2, band interpolation and Boltzmann transport (12 atoms, 5 bands, 714 irreducible k-points): 27 s on 4 vCPUs (Intel Xeon).", "Together these used 34 vCPU-minutes."]}}